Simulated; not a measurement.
{"formula": "LaPt2Au3", "space_group": "P6/mmm", "property": "relaxed structure and formation energy", "method": {"name": "r²SCAN", "program": "dft", "known_error": "On alloys and other crystals with few anions or none in our tests, it missed measured formation enthalpies by 0.05 eV per atom and volumes by 1.5% on average. Its competing phases and elements may have used any of our builds. Put on one zero, their energies agreed within 0.13 meV per atom in nine of ten, but about one magnetic run in fifty ended in another state."}, "notes": ["A learned potential took the relaxation's first steps, and DFT finished it. No distortion of lower symmetry was looked for, except any that an order of spins or orbitals brings, so the crystal may be unstable against one.", "The values with spin–orbit coupling rest on a further run, with no atom moved. All the others leave it out.", "The hull is built from a list of measured and predicted phases of these elements, in the same method. Most of those were relaxed by a learned potential and then loosely by DFT, which in a few left the potential's cell as it was.", "In our tests the cohesive energies of 22 transition metals missed by 0.4 eV per atom on average, and a compound carries its elements' errors in proportion.", "The states at the Fermi level are averaged over about 0.1 eV.", "The formation energy is relative to double hcp La, fcc Pt and fcc Au."], "structure": {"cell": {"a": 5.5, "c": 4.578}, "sites": [["La", "1a", 0, 0, 0], ["Pt", "2c", "1/3", "2/3", 0], ["Au", "3g", 0.5, 0, 0.5]], "relaxed_in": "r²SCAN", "before_relaxation": {"source": "a calculated one from the Alexandria database", "space_group": "P6/mmm", "cell": {"a": 5.523, "c": 4.654}, "sites": [["La", "1a", 0, 0, 0], ["Pt", "2c", "1/3", "2/3", 0], ["Au", "3g", 0.5, 0, 0.5]]}}, "values": {"formation_energy_eV_per_atom": -0.634, "energy_above_hull_meV_per_atom": 72, "cohesive_energy_eV_per_atom": 4.89, "band_gap_eV": 0.0, "states_at_fermi_level_per_eV_per_atom": 0.22, "unenhanced_sommerfeld_coefficient_mJ_per_K2_per_mol_of_atoms": 0.51, "density_g_per_cm3": 15.5, "volume_Å3_per_atom": 19.99, "magnetic_order": "none", "formation_energy_with_spin_orbit_eV_per_atom": -0.631, "band_gap_with_spin_orbit_eV": 0.0, "states_at_fermi_level_with_spin_orbit_per_eV_per_atom": 0.23, "dimensions_of_bonding": 3, "is_polar": false, "nearest_neighbours_Å": {"Au–Au": 2.75, "Pt–Au": 2.79, "La–Pt": 3.18}, "neighbours": {"La": "6 Pt at 3.18 Å and 12 Au at 3.58 Å", "Pt": "6 Au at 2.79 Å, 3 Pt at 3.18 Å and 3 La at 3.18 Å", "Au": "4 Au at 2.75 Å, 4 Pt at 2.79 Å and 4 La at 3.58 Å [icosahedron]"}, "lowest_mixture_of_other_formulas": [{"formula": "LaPt4Au", "space_group": "F-43m", "share_of_atoms": 0.5, "formation_energy_eV_per_atom": -0.782, "structure_is_from": "Alexandria"}, {"formula": "LaAu6", "space_group": "C2/c", "share_of_atoms": 0.336, "formation_energy_eV_per_atom": -0.484, "structure_is_by_analogy": true}, {"formula": "La14Au51", "space_group": "P-6", "share_of_atoms": 0.164, "formation_energy_eV_per_atom": -0.712, "structure_is_from": "the Materials Project"}], "energy_above_that_mixture_meV_per_atom": 36}, "notes_on_the_results": {"notes": ["The crystal lies 72 meV per atom above another structure of this formula, one built by analogy with a form of CePt₂Au₃, in space group Imm2. That structure has a formation energy of −0.707 eV per atom and 19.4 Å³ per atom, and is listed with 6 atoms in its primitive cell. On its own mesh of k-points, that structure's gap is zero in r²SCAN.", "No lower state came from starting with parallel spins.", "Its electrons could fill whole bands, but these overlap the next by at least 1.02 eV."]}, "run_times": {"relaxation_and_ground_state": ["The learned potential PET-MAD, first guess at the structure, which DFT may not use (6 atoms): 12 s on 4 vCPUs (AMD EPYC).", "r²SCAN single point, 5 runs (6 atoms): from 6 s (392 k-points, light settings) to 10 s (80 k-points, spin-polarised) on 4 vCPUs, summing to 36 s.", "r²SCAN relaxation (6 atoms, 392 k-points, 6 steps): 16 s on 4 vCPUs (Intel Xeon).", "r²SCAN relaxation (6 atoms, 891 k-points, 3 steps): 9 s on 16 vCPUs (Intel Xeon).", "r²SCAN single point with band energies (6 atoms, 441 k-points, bands at 152 k-points): 9 s on 4 vCPUs (AMD EPYC).", "r²SCAN single point with density of states (6 atoms, 189 k-points, 1,512-point k-mesh for the density of states): 19 s on 4 vCPUs (Intel Xeon).", "r²SCAN+SOC single point with density of states (6 atoms, 189 k-points, 1,512-point k-mesh for the density of states): 18 s on 16 vCPUs (Intel Xeon).", "Together these used 13 vCPU-minutes."]}}